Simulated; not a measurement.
{"formula": "MnSc3Hf3N8", "space_group": "R-3m", "property": "magnetic moments under pressure", "method": {"name": "r²SCAN, from cells of slightly less and more volume with the shape and atoms relaxed, at 0 K", "program": "dft", "known_error": "In our tests of r²SCAN on three strongly magnetic metals, the net moment's fall with pressure was within 12% of the measured one in two of them, but three times too small in YFe₂, and in 29 crystals whose d ln m/d ln V was 1 or more, another meta-GGA found no magnetic order in half, and typically differed by a factor of two in the rest."}, "notes": ["The values leave out spin–orbit coupling.", "The remaining notes are on the crystal's structure and ground state.", "r²SCAN can give a metal moments that are too large, or that the real one lacks, and can choose the wrong order."], "caution": "The crystal's structure or ground state is in some doubt; see the notes after the results.", "structure": {"cell": {"a": 6.271, "c": 15.449}, "sites": [["Mn", "3a", 0, 0, 0], ["Sc", "9d", 0.5, 0, 0.5], ["Hf", "9e", 0.5, 0, 0], ["N", "6c", 0, 0, 0.2513], ["N", "18h", 0.1565, 0.8435, 0.0758]], "relaxed_in": "r²SCAN", "starting_structure": "a calculated one from the Alexandria database"}, "values": {"log_moment_slope_with_log_volume": 0.47, "hydrostatic_bulk_modulus_GPa": 224}, "ground_state": {"method": "r²SCAN", "program": "dft", "energy_above_hull_meV_per_atom": 49, "magnetic_order": "antiferromagnetic", "kind_of_order_is_decided_in_this_method": false}, "notes_on_the_results": {"notes": ["With 2% less and more volume (steps of 0.02 in ln V), and the shape and atoms relaxed, in the same magnetic order, the pressure changes by +4.67 and −4.30 GPa, which is a bulk modulus of 224 GPa. Each 1% of volume changes a by 0.32% and c by 0.36%.", "The integral of the spin density's size, which is 0.24 μB per atom, changes by −0.92% when squeezed and by +0.96% when stretched, so d ln m/d ln V is 0.47.", "The remaining notes are on the crystal's structure and ground state.", "The magnetic order is undecided, since the lowest states are too close to rank with confidence."]}, "run_times": {"this_property": ["r²SCAN relaxation in a fixed cell, 7 runs (30 atoms, 256 k-points, spin-polarised): from 1.7 min (2 steps) to 4.3 min (3 steps) on 16 vCPUs, summing to 21 min."]}}